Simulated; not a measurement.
{"formula": "Hf2CuSi2", "space_group": "C2/m", "property": "Bader charges", "method": {"name": "r²SCAN, with Bader's analysis of the density", "program": "our DFT code", "known_error": "In our tests on over 100 crystals, our DFT code's and VASP's mean charges of an element differed by 0.01 e in the median, and by about 0.3 e at most, in perchlorates, where our DFT code's match a calculation with all the electrons."}, "notes": ["Sites are numbered by element in the order of the structure's list, and are given only where an element's atoms differ by 0.05 e or more.", "A Bader charge is not an oxidation state: in a salt it's usually smaller, and in an alloy it also counts how the atoms share the space.", "Our own script averages the atoms' charges, and gives any maximum of the density on a bond between two like atoms of a non-metal or metalloid to those atoms.", "Electrons between the atoms, as in an electride, count as an atom's unless the density has a maximum there.", "The values leave out spin–orbit coupling."], "structure": {"cell": {"a": 9.87, "b": 3.808, "c": 9.469, "beta": 117.54}, "sites": [["Hf", "4i", 0.0078, 0, 0.1769], ["Hf", "4i", 0.1936, 0, 0.6053], ["Cu", "4i", 0.2878, 0, 0.1536], ["Si", "4i", 0.3594, 0, 0.935], ["Si", "4i", 0.4754, 0, 0.6116]], "relaxed_in": "r²SCAN", "starting_structure": "a calculated one from the Alexandria database"}, "values": {"mean_charges_e": {"Hf": 1.42, "Cu": -0.69, "Si": -1.08}, "charges_of_unlike_sites_e": {"Hf1": 1.45, "Hf2": 1.39, "Si1": -0.77, "Si2": -1.38}, "mean_basin_volumes_Å3": {"Hf": 14.5, "Cu": 13.9, "Si": 18.0}}, "ground_state": {"method": "r²SCAN", "program": "our DFT code", "energy_above_hull_meV_per_atom": 9, "magnetic_order": "none"}, "run_times": {"this_property": ["Our DFT code, r²SCAN single point with Bader charges (10 atoms, 540 k-points): 18 s on 16 vCPUs (AMD EPYC)."]}}